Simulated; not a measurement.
{"formula": "YScSi2O7", "space_group": "C2/m", "property": "random alloy", "of": {"alloy": "(Y1-xScx)2Si2O7", "x": 0.5}, "method": {"name": "r²SCAN on a special quasirandom cell of 110 atoms, at 0 K and without the entropy of mixing; the gap is HSE06's without spin–orbit coupling, self-consistent on one k-point, plus what a dense mesh adds in the end members, and with degenerate band edges averaged", "program": "The DFT code, and icet 4.0 for the arrangement", "known_error": "In our tests on 19 crystals other than halides to which it gave over 6 eV, HSE06 missed the measured gap, mostly an edge of absorption, by 0.65 eV on average, and was usually too narrow; in 15 alloys, mostly of tetrahedral semiconductors, its bowing was 0.2 eV off on average."}, "notes": ["The distances are means over each shared site's 6 nearest atoms.", "Coordinates of k are in the reciprocal axes of the conventional cell."], "values": {"band_gap_eV": 6.42, "band_gap_with_spin_orbit_eV": 6.42, "gap_type": "indirect", "valence_top_at": "Γ", "conduction_bottom_at": "zone-boundary point k = (0, 1, 0)", "least_direct_gap_eV": 6.64, "bowing_at_this_x_eV": 1.15, "end_members_gaps_in_this_structure_eV": {"Y2Si2O7": 6.6, "Sc2Si2O7": 6.39}, "mixing_energy_meV_per_atom": 8.5, "interaction_parameter_eV_per_shared_site": 0.188, "formation_energy_eV_per_atom": -3.464, "density_g_per_cm3": 3.73, "volume_Å3_per_atom": 12.22, "volume_above_vegards_law_percent": -0.3, "mean_nearest_neighbour_distances_Å": {"Y–O": 2.26, "Sc–O": 2.14}}, "structure": {"cell": {"a": 6.713, "b": 8.71, "c": 4.703, "beta": 102.14}, "sites": [[{"Y": 0.5, "Sc": 0.5}, "4g", 0, 0.3072, 0], ["Si", "4i", 0.2206, 0, 0.4118], ["O", "2c", 0, 0, 0.5], ["O", "4i", 0.3852, 0, 0.7184], ["O", "8j", 0.2363, 0.1532, 0.2189]], "relaxed_in": "r²SCAN", "starting_structure": "one between the relaxed Y2Si2O7 and Sc2Si2O7, both begun in the structure of Y2Si2O7, which is a measured one from the Crystallography Open Database"}, "ground_state": {"method": "r²SCAN", "program": "dft", "energy_above_hull_meV_per_atom": 9}, "notes_on_the_results": {"notes": ["The bowing is of the gap from Γ to zone-boundary point k = (0, 1, 0), which is 7.03 eV in Y2Si2O7 and 6.39 in Sc2Si2O7.", "The structure is the supercell's average, in Y2Si2O7's symmetry, and the atoms lie up to 0.24 Å from its sites. A learned potential took the relaxation's first steps, and DFT finished it.", "The formation energy is relative to hcp Y (ferromagnetic in r²SCAN, unlike the real metal; the moments lower it by about 40 meV per atom), hcp Sc (ferromagnetic in r²SCAN, unlike the real metal; the moments lower it by about 40 meV per atom), diamond Si and O₂ molecules.", "The crystal lies 10 meV per atom above another structure of this formula, one from the Materials Project in space group C2. That structure has a formation energy of −3.474 eV per atom and 12.2 Å³ per atom, and is listed with 11 atoms in its primitive cell. On its own mesh of k-points, that structure's gap is 5.3 eV in r²SCAN."]}, "run_times": {"this_property": ["r²SCAN single point, 6 runs (11 atoms): from 7 s (80 k-points) to 16 s (288 k-points) on 4 vCPUs (AMD EPYC), summing to 65 s.", "r²SCAN relaxation, 2 runs (11 atoms, 4 steps): 5 s (75 k-points) and 13 s (80 k-points) on 4 vCPUs (AMD EPYC).", "r²SCAN relaxation (110 atoms, 2×2×2 k-mesh, 5 steps): 62 s on 16 vCPUs (AMD EPYC).", "r²SCAN single point with band energies, 3 runs: from 4 s (11 atoms, 75 k-points, bands at 129 k-points) to 17 s (110 atoms, 1 k-point, bands at 5 k-points) on 16 vCPUs (AMD EPYC), summing to 28 s.", "r²SCAN single point with band energies, 4 runs (11 atoms): from 5 s (75 k-points, bands at 5 k-points) to 7 s (80 k-points, bands at 11 k-points) on 4 vCPUs (AMD EPYC), summing to 22 s.", "The learned potential PET-MAD, first guess at the structure, which DFT may not use (11 atoms): 12 s on 4 vCPUs (AMD EPYC).", "The learned potential PET-MAD, relaxations of the shaken end members, with the choice of their supercell (110 atoms): 77 s on 4 vCPUs (AMD EPYC).", "HSE06 single point with band energies, 4 runs (11 atoms, bands at 4 k-points): from 12 s (36 k-points) to 19 s (10 k-points) on 16 vCPUs (AMD EPYC), summing to 58 s.", "icet and the learned potential PET-MAD, search for a special quasirandom structure, and its relaxation to start DFT from (110 atoms): 1.7 min on 4 vCPUs (AMD EPYC).", "r²SCAN+SOC single point with band energies, 2 runs (11 atoms, 10 k-points, bands at 4 k-points): 8 s each on 4 vCPUs (AMD EPYC).", "HSE06 single point with unfolded bands (110 atoms, 1 k-point, bands at 4 k-points): 22 min on 16 vCPUs (AMD EPYC).", "Together these used 6.8 vCPU-hours.", "Its runs, timed or not, include those on its pure end members."]}}